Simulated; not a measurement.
{"formula": "AlPO4", "space_group": "C2", "property": "band gap", "method": {"name": "HSE06, without phonons or spin–orbit coupling, but for the values that name the coupling", "program": "dft"}, "notes": ["Coordinates of k are in the reciprocal axes of the conventional cell.", "The remaining notes are on the crystal's structure and ground state.", "A real form can lie above another if it is made at high pressure or temperature. DFT can also misrank two forms, as r²SCAN puts rutile above anatase, and hcp Co above bcc."], "caution": "The crystal's structure or ground state is in some doubt; see the notes after the results.", "values": {"band_gap_eV": 7.43, "gap_type": "indirect", "valence_top_at": "zone-boundary point k = (1, 0, 0)", "conduction_bottom_at": "Γ", "least_direct_gap_eV": 7.48, "least_direct_gap_at": "Γ", "band_gap_with_spin_orbit_eV": 7.43}, "measured": ["Measured on AlPO4 (phase not stated): optical gap 8.1 eV."], "structure": {"cell": {"a": 16.654, "b": 5.137, "c": 13.597, "beta": 91.37}, "sites": [["Al", "4c", 0.0494, 0, 0.2313], ["Al", "4c", 0.1481, 0.6058, 0.5367], ["Al", "4c", 0.168, 0.4881, 0.9146], ["P", "4c", 0.054, 0.4998, 0.7307], ["P", "4c", 0.1458, 0.9886, 0.0388], ["P", "4c", 0.165, 0.1054, 0.4127], ["O", "4c", 0.014, 0.6831, 0.2419], ["O", "4c", 0.0262, 0.2185, 0.7412], ["O", "4c", 0.0769, 0.5488, 0.6245], ["O", "4c", 0.0806, 0.0503, 0.1117], ["O", "4c", 0.1321, 0.9152, 0.4884], ["O", "4c", 0.1274, 0.5463, 0.7981], ["O", "4c", 0.1335, 0.7125, 0.9997], ["O", "4c", 0.1315, 0.0431, 0.3105], ["O", "4c", 0.1398, 0.1786, 0.9524], ["O", "4c", 0.1401, 0.3811, 0.441], ["O", "4c", 0.2281, 0.013, 0.0907], ["O", "4c", 0.2437, 0.5829, 0.5902]], "relaxed_in": "r²SCAN", "starting_structure": "a calculated one from the Materials Project"}, "ground_state": {"method": "r²SCAN", "program": "dft", "energy_above_hull_meV_per_atom": 14, "band_gap_eV": 6.34, "magnetic_order": "none"}, "notes_on_the_results": {"notes": ["Spin–orbit coupling doesn't change the gap in r²SCAN on this structure, and so is taken not to change HSE06's.", "The remaining notes are on the crystal's structure and ground state.", "The crystal lies 14 meV per atom above another structure of this formula, a measured one (COD 9010367) in space group P3_121."], "on_the_method": {"known_error": "In our tests on 19 crystals other than halides to which it gave over 6 eV, HSE06 missed the measured gap, mostly an edge of absorption, by 0.65 eV on average, and was usually too narrow."}}, "run_times": {"this_property": ["HSE06 single point with band energies (36 atoms, 15 k-points, bands at 5 k-points): 37 s on 16 vCPUs (AMD EPYC).", "r²SCAN+SOC single point with band energies (36 atoms, 24 k-points, with a search for the band edges over many further k-points): 2.9 min on 16 vCPUs (AMD EPYC).", "Together these used 56 vCPU-minutes.", "Of these, the runs added for a study of the band edges with spin–orbit coupling (methods run: r²SCAN+SOC) used 46 vCPU-minutes.", "A calculation may also rest on runs that weren't added for it."]}}